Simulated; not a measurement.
{"molecule": "AlMe(NMe3)", "what": "The cross section and rate for the ionisation of methyl(trimethylamine)aluminium by electrons, with its polarisability, in the gas", "formula": "C4H12AlN", "ligands": {"Me": "methyl", "NMe3": "trimethylamine"}, "about": "Each species is calculated as one molecule in vacuum, in its lowest form found. Molecules are chosen to fill series, and some have never been made.", "series": ["The ions of MMe(NMe3), in the gas", "The ions of Al(NMe3)X, in the gas", "The ions of AlMeL (L neutral), in the gas", "The ions of AlMeₙ(NMe3), in the gas"], "method": {"structure": "The lowest form found of the neutral, a singlet, from starts that the learned potential OrbMol-v2 proposed. It was relaxed in ωB97X-D3(BJ), in PySCF.", "cross_section": "The binary-encounter-Bethe (BEB) model of Kim and Rudd (Phys. Rev. A 50, 3954), a formula with no fitted constant, on the binding and kinetic energies of Hartree–Fock orbitals from PySCF 2.15.1. Those are in def2-TZVP. The level with the largest share (96%) of the orbital that ωB97X-D3(BJ)'s ion lacks is moved to ωB97M-V's vertical ionisation energy, as is any that lies above that, and the others keep Hartree–Fock's energies, which are often too deep. The rates depend strongly on those levels, so they're rougher than the peak. It's the total over all the ions that a collision gives, but leaves out excitation followed by autoionisation. Orbitals of like energies are listed together. Atoms beyond Ne have that basis uncontracted, and SBKJC core potentials, after Huo and Kim (Chem. Phys. Lett. 319, 576). Ionisation from those cores is left out.", "on_G₀W₀'s_levels": "The same sum, on ωB97X-D3(BJ)'s orbitals in that basis, with their binding energies from PySCF's G₀W₀ (density-fitted, by analytic continuation), and with no level moved. Each estimates a band of the photoelectron spectrum, without spin–orbit coupling, though beyond about 20 eV a real band often breaks up into satellites. Levels that DFT puts deeper than 40 eV only keep DFT's energies, and are marked so. A level's make-up is Löwdin's, in the free atoms' orbitals.", "dipole_and_polarisability": "ωB97M-V without its VV10 term, in PySCF, with all electrons in x2c-TZVPPall and diffuse functions. The polarisability is the electronic part alone, from the dipole in small static fields."}, "checks_against_measurements": ["On 13 measured peak cross sections of main-group molecules (etchants, CO2 and halides of Si, Ga, Ge and Sn), BEB on Hartree–Fock's levels is off by a mean of 1.54 Å² (20.6%), and it misses the limits that were set beforehand (20% in values, 50% in their differences, and 85% of those with the right sign). Its mean signed error is -9.8%, and its largest is 3.71 Å². Its differences between related molecules are 38% off, and 10 of the 11 that are clearly not zero have the right sign. On those 13, BEB on G₀W₀'s levels is off by 22.7%, and misses the limits too. On 7 more (alcohols, oxides of nitrogen and C2H2), which are too few to judge, the two are off by 12.5% and 20.6%, or 16.1% and 19.5% with a rough value for SiMe4.", "The rates, and the cross sections away from the peak, aren't checked.", "On 240 measured photoelectron bands up to 20 eV, of 50 small closed-shell molecules with no metal (matched in order), G₀W₀ is off by a mean of 0.24 eV (1.6%) and at most 1.0 eV, which passes the limit of 3% that was set beforehand. On 58 measured first bands of closed shells, many with heavy atoms, G₀W₀ is off by a mean of 0.15 eV (1.3%) and at most 0.5 eV, which passes the limit of 3% that was set beforehand. Radicals' aren't checked.", "On 16 measured polarisabilities (of hydrides, halides, three metallocenes and OsO4), ωB97M-V is off by a mean of 0.31 Å³ (3.6%), which passes the limit of 6% that was set beforehand, as do its trends. It had no case like this one, so this counts as unchecked."], "vertical_ionisation_energy_eV": {"ωB97M-V": 6.35, "PBE0-D3(BJ)": 6.19, "r²SCAN-D4": 6.11, "B2GP-PLYP-D3(BJ)": 6.22, "CCSD(T)": 6.4}, "Hartree–Fock_orbitals_[binding_eV,kinetic_eV,electrons]": [[6.2, 12.6, 2, "moved to the ionisation energy"], [10.8, 32.2, 2], [12.9, 28.4, 2], [13.7, 25.7, 4], [14.7, 34.5, 4], [14.9, 29.5, 2], [15.8, 27.7, 4], [18.1, 31.0, 4], [18.9, 26.6, 2], [23.0, 38.2, 2], [24.1, 31.5, 2], [26.8, 36.8, 4], [34.7, 46.4, 2], [306.1, 435.9, 8], [424.9, 601.9, 2]], "BEB_cross_section_Å²": {"8 eV": 1.12, "10 eV": 2.3, "12 eV": 3.31, "15 eV": 4.91, "20 eV": 8.42, "30 eV": 13.4, "50 eV": 17.1, "70 eV": 17.5, "100 eV": 16.6, "200 eV": 12.8, "500 eV": 7.32, "1000 eV": 4.4}, "its_peak": {"eV": 66, "Å²": 17.5}, "BEB_rate_coefficient_for_Maxwellian_electrons_m³_per_s": {"kT = 2 eV": {"value": 2.5e-15, "with_the_methods'_highest_and_lowest_ionisation_energies": [2.5e-15, 3.1e-15]}, "kT = 3 eV": {"value": 1e-14, "with_the_methods'_highest_and_lowest_ionisation_energies": [1e-14, 1.2e-14]}, "kT = 5 eV": {"value": 4.1e-14, "with_the_methods'_highest_and_lowest_ionisation_energies": [4e-14, 4.4e-14]}, "kT = 10 eV": {"value": 1.5e-13, "with_the_methods'_highest_and_lowest_ionisation_energies": [1.5e-13, 1.6e-13]}}, "on_G₀W₀'s_levels": {"G₀W₀_levels_[binding_eV,kinetic_eV,electrons,make-up]": [[6.4, 14.6, 2, "44% Al 3s, 34% Al 3p"], [9.9, 34.7, 2, "43% C 2p, 30% N 2p"], [11.9, 26.3, 2, "34% C 2p, 24% Al 3s"], [12.9, 26.2, 4, "58% C 2p, 38% H 1s"], [13.8, 34.5, 4, "52% C 2p, 30% H 1s"], [14.1, 30.7, 2, "57% C 2p, 39% H 1s"], [14.9, 28.4, 4, "60% C 2p, 34% H 1s"], [16.8, 32.0, 4, "50% C 2p, 22% H 1s"], [17.3, 26.4, 2, "47% C 2p, 26% N 2p"], [20.7, 39.1, 2, "36% H 1s, 24% C 2s"], [21.0, 32.2, 2, "50% C 2s, 40% H 1s"], [23.8, 37.9, 4, "46% C 2s, 30% H 1s"], [29.6, 47.1, 2, "43% N 2s, 25% C 2s"], [280.0, 435.5, 8, "99% C 1s", "DFT's"], [393.7, 601.4, 2, "100% N 1s", "DFT's"]], "BEB_cross_section_Å²": {"8 eV": 0.967, "10 eV": 2.07, "12 eV": 3.17, "15 eV": 5.21, "20 eV": 9.29, "30 eV": 14.9, "50 eV": 18.8, "70 eV": 19.2, "100 eV": 18.2, "200 eV": 13.9, "500 eV": 7.93, "1000 eV": 4.75}, "its_peak": {"eV": 64, "Å²": 19.3}, "BEB_rate_coefficient_for_Maxwellian_electrons_m³_per_s": {"kT = 2 eV": 2.4e-15, "kT = 3 eV": 1e-14, "kT = 5 eV": 4.2e-14, "kT = 10 eV": 1.7e-13}, "agreement": "Its first level, at 6.42 eV, is 1% above ωB97M-V's vertical ionisation energy. Its peak is 10% above that on Hartree–Fock's levels, and its rate at kT = 3 eV is 2% below theirs."}, "in_ωB97M-V": {"dipole_moment_D": 4.76, "mean_polarisability_Å³": 17.2}, "atoms_in_ωB97X-D3(BJ)_Å": "Al 0.000 0.000 0.000; C -0.341 -0.269 -1.967; H 0.598 -0.594 -2.451; H -1.063 -1.096 -2.125; H -0.714 0.595 -2.549; C -1.694 2.453 -0.277; N -1.923 1.119 0.290; C -3.054 0.450 -0.361; C -2.152 1.217 1.739; H -1.556 2.373 -1.363; H -0.781 2.883 0.164; H -2.542 3.131 -0.068; H -2.892 0.421 -1.446; H -3.129 -0.584 0.009; H -4.006 0.972 -0.148; H -1.275 1.675 2.216; H -2.274 0.209 2.159; H -3.054 1.818 1.957", "run_times": ["ωB97X-D3(BJ) relaxations of a neutral species, with its vibrations, and its single points in four functionals and with spin–orbit coupling, and its ions at that structure, its Hartree–Fock orbitals and its dipole in small fields, in PySCF (18 atoms): 781 s on 8 vCPUs (AMD EPYC).", "ωB97X-D3(BJ) single points of a neutral and its cation, with the neutral's Hartree–Fock orbitals and G0W0 levels, in PySCF (18 atoms): 138 s on 4 vCPUs (Intel Xeon)."]}